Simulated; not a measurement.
{"material": "amorphous Ge₅₀Sb₁₃Si₇S₃₀", "nominal_atomic_percent": {"Ge": 50.0, "S": 30.0, "Sb": 13.0, "Si": 7.0}, "how_its_cells_were_made": "A learned potential (a NEP) cooled 6 melts of about 100 atoms (starting temperature 1200 K) at 0.7 K/ps, under 0.3 GPa, and another, PET-MAD, annealed them. VASP, in r²SCAN+rVV10 without spin, then relaxed each glass's atoms and volume at 0 K. The melts were cooled under a load, which was chosen to bring six trial glasses near their measured densities. So fast a quench leaves more disorder than a real glass has, and the composition may really crystallise or unmix.", "cell": "Number 6 of 6. One cell's values scatter about the glass's.", "atoms_in_the_cell": {"Ge": 51, "S": 30, "Sb": 14, "Si": 7}, "structure": {"method": "A learned potential's quench, last relaxed in r²SCAN+rVV10 by our DFT code.", "cubic_cell_side_angstrom": 13.626, "positions_angstrom": {"Ge": [[9.52, 8.17, 7.28], [10.63, 7.47, 5.08], [13.25, 4.47, 10.06], [5.79, 0.92, 3.75], [12.06, 8.99, 3.61], [5.86, 3.35, 8.42], [10.31, 4.98, 5.14], [8.14, 4.49, 4.07], [11.84, 11.43, 4.33], [7.92, 2.58, 7.3], [6.63, 11.07, 3.22], [10.02, 12.02, 7.22], [6.46, 6.13, 0.24], [9.22, 0.67, 4.16], [9.66, 12.2, 12.31], [0.5, 9.06, 2.17], [11.27, 2.89, 9.94], [9.77, 4.2, 11.55], [8.07, 2.55, 11.98], [8.57, 6.2, 10.75], [6.33, 5.7, 11.45], [11.11, 7.57, 13.25], [9.02, 8.18, 12.08], [4.71, 7.41, 10.95], [0.27, 2.69, 5.1], [8.05, 4.72, 1.52], [2.68, 12.82, 12.23], [0.49, 0.26, 4.85], [1.37, 11.92, 10.31], [8.39, 0.29, 11.16], [4.39, 7.41, 8.44], [6.19, 5.75, 7.59], [6.05, 3.42, 10.89], [12.18, 13.12, 6.37], [10.01, 10.09, 8.83], [12.54, 12.17, 10.33], [11.98, 3.68, 3.87], [8.69, 10.36, 10.91], [12.31, 0.65, 8.77], [4.05, 0.68, 10.71], [9.38, 0.95, 1.69], [6.08, 13.11, 11.41], [8.56, 12.29, 0.93], [13.03, 8.05, 11.38], [12.08, 12.73, 12.72], [5.49, 9.33, 12.4], [8.54, 6.2, 8.34], [5.94, 12.51, 5.17], [1.5, 3.42, 8.64], [7.58, 2.4, 0.76], [7.48, 2.24, 4.92]], "S": [[3.76, 11.83, 5.31], [4.5, 6.18, 1.33], [2.12, 9.72, 10.22], [2.33, 6.53, 8.16], [12.24, 6.48, 9.84], [4.22, 9.38, 7.34], [0.75, 9.55, 6.92], [3.72, 1.63, 4.41], [13.32, 2.96, 7.25], [0.27, 4.11, 12.24], [13.24, 6.33, 6.34], [13.06, 10.27, 0.58], [2.79, 6.61, 11.85], [2.19, 12.29, 8.17], [1.37, 0.94, 13.27], [2.18, 7.36, 4.6], [7.5, 9.05, 6.62], [13.02, 5.54, 2.93], [11.73, 1.45, 12.13], [7.29, 8.35, 0.09], [10.93, 1.29, 5.53], [3.74, 9.45, 0.19], [2.03, 10.31, 3.17], [5.67, 8.95, 3.67], [6.43, 5.93, 5.16], [1.98, 4.11, 4.8], [12.1, 9.93, 9.73], [0.74, 1.38, 9.92], [8.89, 7.86, 3.59], [1.23, 7.17, 1.09]], "Sb": [[3.87, 2.87, 12.14], [10.77, 9.57, 1.35], [5.84, 12.55, 0.39], [4.06, 1.34, 8.06], [9.14, 11.63, 4.61], [5.04, 1.63, 1.0], [10.51, 5.0, 0.39], [6.01, 12.77, 7.85], [2.01, 12.43, 1.94], [10.01, 4.13, 7.66], [12.89, 13.22, 2.55], [11.75, 2.36, 1.53], [8.57, 0.29, 8.45], [6.11, 10.8, 10.19]], "Si": [[2.39, 10.17, 8.17], [7.15, 8.02, 4.78], [0.17, 2.01, 11.95], [1.35, 7.56, 6.57], [2.76, 13.4, 4.31], [3.14, 7.41, 0.18], [0.73, 5.78, 4.55]]}}, "density": {"method": "The volume that VASP's r²SCAN+rVV10 gave after the learned potential's quench.", "known_error": "It was about 4% under the measured density in 32 chalcogenide glasses and films.", "g_per_cm3": 4.31}, "thermal_conductivity": {"method": "Calculated by the harmonic theory of Allen and Feldman, in r²SCAN+rVV10 without spin, by our plane-wave PAW DFT code. That relaxed the cell's atoms again at its volume, to 0.003 eV/Å, and found its force constants by perturbation theory, at 300 eV and Γ. They were interpolated to 4×4×4 wavevectors. The long-ranged forces of the Born charges are left out in this cell, where the filled and empty levels at that k-point, which may be a defect's, lie within 0.5 eV, and the levels there are smeared by 0.05 eV. A mode's diffusivity sums its couplings to the others by the heat flux, and we gave that sum's delta function a Gaussian's standard deviation of 0.54 meV, which is four spacings of the lower half of the modes. The modes have Bose–Einstein statistics, and the structure is frozen at every temperature. Anharmonicity, the long free paths of sound waves, any electrons' heat and a film's interfaces are left out.", "known_error": "It usually reads low, and it failed its check on changes. For about 35 chalcogenide glasses and films at room temperature, it gave a median of about 0.75 of the measured value, and 0.6 to 1.15 for eight in ten. Most bulk selenides read about 0.7, as did Ge₂Sb₂Te₅, the best-measured film, while one laboratory's films and two Te-rich glasses mostly read high. It followed the changes among bulk Ge–Ga–Se glasses, but among like tellurides it did worse than assuming none. Other temperatures are unchecked, and many such glasses soften or crystallise below 600 K.", "at_300_k_w_per_m_k": 0.228, "along_x_y_and_z_at_300_k_w_per_m_k": [0.196, 0.265, 0.223], "by_temperature_w_per_m_k": {"100 K": 0.195, "150 K": 0.214, "200 K": 0.222, "250 K": 0.226, "300 K": 0.228, "400 K": 0.231, "500 K": 0.232, "600 K": 0.232}}, "run_times": ["r²SCAN+rVV10 relaxation, perturbation theory and Allen–Feldman sums in our DFT code (102 atoms): 653 s on 16 vCPUs (AMD EPYC)."]}